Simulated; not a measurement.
{"material": "amorphous Hf₅₂Al₄₈ oxynitride with 46% N", "family": "amorphous high-κ oxides", "design": {"base": "Al", "second": "Hf", "second_percent": 52, "third": null, "third_percent": 0, "fourth": null, "fourth_percent": 0, "nitrogen": 46}, "nominal_atomic_percent": {"Al": 19.75, "Hf": 21.39, "N": 27.08, "O": 31.79}, "method": "The learned potential PET-MAD-S 1.6 cooled 6 melts of about 101 atoms (starting temperature 4200 to 4500 K) at 93 to 99 K/ps, with its pressure corrected to DFT's, to 45% of their starting temperature, and then to 300 K in a few ps. r²SCAN+rVV10 then relaxed each glass's atoms and volume at 0 K. Springs kept the hot anions from pairing. So fast a quench leaves more disorder than a real glass has, and the composition may really crystallise or unmix. VASP then calculated the cells in r²SCAN+rVV10 at one k-point, without spin. A cell counts as relaxed if no force is over 0.15 eV/Å. A learned potential proposes how the ions follow a strain or a field, and directions in which it slides are pinned. That can leave one cell's modulus a fifth too high. The moduli are Voigt's averages, an upper bound. Neighbours are counted within 1.32 times the cation's usual distance to its three nearest anions, and their means are over the cations. The mean bond length averages each kind of bond's median. The formation energy is from the elements' crystals and molecules, whose runs had their own cutoff and k-meshes, with no correction. The electrons' responses are plain r²SCAN's. The spectrum is of independent electrons on a finer mesh, with the empty bands raised by HSE06's shift. Tauc's line is fitted where α is 30,000 to 200,000 per cm, and no gap is given where it ends well below the cells' lowest transitions. The index is at 633 nm, from ε∞ in a finite field, with that spectrum's dispersion.", "check_against_measurements": {"summary": "Against measurements on dense films and bulk glasses of oxides and oxynitrides, this method's mean error, and its root-mean-square error in a change, were: density 1% low and 5% (45 cases); Young's modulus 18% low and 21% (29 cases); index 1% high and 3% (34 cases); dielectric constant κ 3% low and 37% (76 cases); Tauc gap 13% low and 23% (31 cases, and 1 with no value). Over amorphous materials of all sorts, they were 1% high and 2% for 50 bond lengths, and 1% high and 13% for 53 coordination numbers. No formation energy or thermal conductivity was compared.", "properties": {"density": {"bar": "met", "least_change_taken_as_resolved": "12%"}, "Young's modulus": {"bar": "missed, with an error in a change of 21% (23% among films), against a bar of 11% and 64% for predicting no change", "least_change_taken_as_resolved": "26%"}, "refractive index": {"bar": "missed, with an error in a change of 4.1% among films, against a bar of 3.5% and 19% for predicting no change", "least_change_taken_as_resolved": "7%"}, "dielectric constant κ": {"bar": "missed, with an error in a change of 37% (45% among films), against a bar of 15% and 90% for predicting no change", "least_change_taken_as_resolved": "57%"}, "Tauc gap": {"bar": "missed, with an error in a change of 23%, against a bar of 9% and 39% for predicting no change", "least_change_taken_as_resolved": "26%"}, "mean bond length": {"bar": "missed, with an error in a change of 2.7% among films, against a bar of 2% and 22% for predicting no change", "least_change_taken_as_resolved": "4%"}, "mean coordination number": {"bar": "missed, with an error in a change of 13% (15% among films), against a bar of 10% and 69% for predicting no change", "least_change_taken_as_resolved": "17%"}}}, "density_g_per_cm3": {"mean": 7.23, "standard_error": 0.099, "cells": 6}, "youngs_modulus_gpa": {"mean": 177.006, "standard_error": 7.01, "cells": 6}, "refractive_index": {"mean": 2.229, "standard_error": 0.015, "cells": 4}, "static_dielectric_constant": {"mean": 18.209, "standard_error": 1.004, "cells": 4}, "tauc_gap_ev": {"mean": 3.659, "standard_error": 0.054, "cells": 4}, "mean_coordination": {"mean": 5.104, "standard_error": 0.052, "cells": 6}, "mean_bond_length_angstrom": {"mean": 2.017, "standard_error": 0.006, "cells": 6}, "formation_energy_ev_per_atom": {"mean": -2.541, "standard_error": 0.013, "cells": 6}, "reuss_lower_bound_on_youngs_modulus_gpa": 164.086, "neighbours": {"Al": {"N": {"number": 2.033, "median_distance_angstrom": 1.878}, "O": {"number": 2.275, "median_distance_angstrom": 1.808}}, "Hf": {"N": {"number": 3.085, "median_distance_angstrom": 2.137}, "O": {"number": 2.76, "median_distance_angstrom": 2.137}}, "N": {"Al": {"number": 1.488, "median_distance_angstrom": 1.878}, "Hf": {"number": 2.427, "median_distance_angstrom": 2.137}}, "O": {"Al": {"number": 1.422, "median_distance_angstrom": 1.808}, "Hf": {"number": 1.854, "median_distance_angstrom": 2.137}}}, "spectrum": {"note": "Near and below the gap it includes the defect states that so fast a quench leaves.", "photon_energy_ev": [2.7, 3.2, 3.7, 4.2, 4.7, 5.2, 5.7, 6.2, 6.7], "epsilon_2": [0.0, 0.0, 0.035, 0.414, 1.251, 2.357, 3.392, 4.16, 4.563]}, "notes_on_the_results": {"remarks": ["HSE06's highest filled and lowest empty levels at Γ, which may be a defect's, lie 3.59, 3.67, 4.05, 3.65 eV apart in the cells. It puts the six levels on each side of the gap 0.84 eV further apart, on average, than r²SCAN does.", "Tauc's line is fitted to the cells' mean r²SCAN spectrum of independent electrons, raised by that much, where α is 30,000 to 200,000 cm⁻¹. α first reaches 10,000 cm⁻¹ at 3.95 eV and 100,000 cm⁻¹ at 4.65 eV.", "The cells' own indices are 2.245, 2.242, 2.182, 2.246, and those cells' mean density is 7.359 g/cm³."]}, "run_times": ["melt and quench on the learned potential PET-MAD-S 1.6 (with VASP's single points, to correct its pressure), 6 runs (97 to 102 atoms): 4,042 to 6,202 s each on 4 vCPUs (AMD EPYC, Intel Xeon).", "r²SCAN+rVV10 relaxation in VASP, 6 runs (97 to 102 atoms): 295 to 486 s each on 16 vCPUs (AMD EPYC, Intel Xeon).", "r²SCAN response to a field in VASP, 4 runs (100 to 102 atoms): 1,163 to 2,025 s each on 16 vCPUs (AMD EPYC).", "r²SCAN+rVV10 force constants in VASP, 4 runs (100 to 102 atoms): 385 to 533 s each on 16 vCPUs (AMD EPYC, Intel Xeon).", "r²SCAN+rVV10 elastic constants in VASP, 6 runs (97 to 102 atoms): 864 to 1,781 s each on 16 vCPUs (AMD EPYC).", "HSE06 levels in VASP, 4 runs (100 to 102 atoms): 156 to 198 s each on 16 vCPUs (AMD EPYC, Intel Xeon).", "r²SCAN optical spectrum in VASP, 4 runs (100 to 102 atoms): 335 to 893 s each on 16 vCPUs (AMD EPYC, Intel Xeon)."]}